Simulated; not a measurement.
{"compound": "Ga2(C7H17N2O)2(Me)4", "formula": "C18H46Ga2N4O2", "g_per_mol": 490.0, "ligands_with_charges_guessed_from_their_bond_lengths": {"C7H17N2O": "CN(C)CC([O-])CN(C)C, bound by 1 O to 2 metal atoms in the start", "Me": "[CH3-], bound by 1 C in the start"}, "crystal": "This packing is hypothetical. The start is the measured structure of In2(C7H17N2O)2(Me)4 (at 150 K, Basharat et al., 2007, doi:10.1021/ic701372b; COD 4339029), with its In replaced by Ga. A real crystal of the compound, if there is one, may pack or join in another way, which would probably make it less volatile. Some of its sites were disordered, and only one of each was kept. As it's used here, it's in P-1 and is made of molecules, with 1 C18H46Ga2N4O2 in a primitive cell.", "method": "Plane-wave PAW DFT in VASP 6.6.1, at 520 eV, without spin–orbit coupling. rev-vdW-DF2 relaxed the crystal, with its cell and in its starting symmetry unless a mode at Γ proved clearly unstable, and the free molecule. r²SCAN-D4, r²SCAN+rVV10 and, in all but the dearest crystals, PBE0-D4 are single points on those structures. The compound is taken to stay this crystal and to evaporate whole: melting, other crystal forms, the loss of a ligand and decomposition weren't calculated, so a value doesn't show that it can be sublimed. Each molecule is in a cube that keeps it over 9 Å from its images, with a dipole correction. The crystal's k-mesh is 2×2×2 for its energies, in a primitive cell of 8.1×8.3×10.0 Å. PBE0's exact exchange is cut off at 7 Å in both phases. No other size of molecule was tried in the vapour. Every method shares rev-vdW-DF2's harmonic vibrations. The crystal has no thermal expansion or disorder, which overstates the entropy of sublimation and the pressure. The gas is ideal, with one conformer and any mirror image. Above its melting point the real pressure is the liquid's, which is lower. The vibrations come from finite differences, of 0.007 Å in the gas and 0.007 Å in the crystal, in a cell of 216 atoms at one k-point, with Phonopy and no dipole–dipole correction. Imaginary modes count as real, and none as under 8 cm⁻¹. By our own approximation, each group that can turn has a weak further spring, so that its entropy tends to a free rotor's and doesn't grow without limit.", "known_errors": ["In a check against measurements, rev-vdW-DF2 met our marks for enthalpies and temperatures, but missed our mark for changes between like compounds. They're mostly halides, carbonyls, cyclopentadienyls and β-diketonates, with no amide or alkoxide. Some vibrations, single points and gases' shapes were redone after its first scores.", "On 69 measured crystals the enthalpy's mean error was 13% in rev-vdW-DF2, 13% in r²SCAN-D4, 19% in r²SCAN+rVV10 and 11% in PBE0-D4, with biases of +8%, +3%, +17% and +3%. Part of that is the measurements', as two of one compound differ by 13% on average, in the 39 that have several. In rev-vdW-DF2 the change between 92 like pairs was off by 14 kJ/mol (81% of its mean size), with the right sign in 40 of the 53 changes of 10 kJ/mol or more.", "On 29, the kelvins at which a measured pressure is reached were off by 8%, 12%, 8% and 12%, in that order of methods, and the pressures by a mean 1.0, 1.6, 1.0 and 1.7 powers of ten. For the 16 metal-organics, hypothetical packings included, log10 of the calculated pressure over the measured one averaged +1.2, +1.9, +0.1 and +2.4, and 9 M(acac)3's entropies of sublimation were 12 to 20% too high, which r²SCAN+rVV10's high enthalpies offset.", "Hypothetical packings were off by 24% in 25 enthalpies and 15% in 6 temperatures, in rev-vdW-DF2. The worst temperature, ZrBr4's, was off by -44%.", "A second DFT program, our DFT code, repeated 44 early crystals' static energies on the same structures. It differed by a mean 1.5% in r²SCAN+rVV10, but was always lower in rev-vdW-DF2: by 4 to 7% for compounds with carbon, and by up to 18% for halides.", "In small crystals, 680 eV (six tested) or finer grids (five) moved the static energies by 0.6% at most. Another 3 Å on the least vacuum and the mesh's least repeat (eleven) moved them by up to 0.3%, or 2% in SbI3. A larger cell for the vibrations moved six crystals' entropies by up to 1.6%, and their lowest optical modes by up to 7%, but in 39 whose first cell had forces of over 0.04 eV/Å it moved the entropy by up to 6%, and in 17 of those a low mode by 10 to 58%. ", "For a random 30 early molecules of over 35 atoms, a longer search of the gas's shapes, from another seed, gained at most 0.6 kJ/mol (0.3% of the static energy). "], "spin": {"net_unpaired_electrons": "0", "about": "No other spin of the crystal's own molecule was calculated. The monomer's spin was chosen separately."}, "sublimation": [{"change": "Ga2(C7H17N2O)2(Me)4, crystal → Ga2(C7H17N2O)2(Me)4, gas", "static_energy_kJ_per_mol": {"rev-vdW-DF2": 138.9, "r²SCAN-D4": 129.1, "r²SCAN+rVV10": 149.3, "PBE0-D4": 117.4, "range": "31.9 kJ/mol, 24% of their mean size"}, "enthalpy_at_298_K_kJ_per_mol": {"rev-vdW-DF2": 135.9, "r²SCAN-D4": 126.1, "r²SCAN+rVV10": 146.3, "PBE0-D4": 114.4, "range": "31.9 kJ/mol, 24% of their mean size"}, "entropy_at_298_K_and_1_bar_J_per_mol_K": 238, "zero_point_change_kJ_per_mol": -1.6}, {"change": "1/2 Ga2(C7H17N2O)2(Me)4, crystal → GaC9H23N2O (the monomer), gas", "static_energy_kJ_per_mol": {"rev-vdW-DF2": 114.6, "r²SCAN-D4": 114.3, "r²SCAN+rVV10": 126.0, "PBE0-D4": 108.2, "range": "17.8 kJ/mol, 15% of their mean size"}, "enthalpy_at_298_K_kJ_per_mol": {"rev-vdW-DF2": 110.6, "r²SCAN-D4": 110.3, "r²SCAN+rVV10": 122.0, "PBE0-D4": 104.2, "range": "17.8 kJ/mol, 16% of their mean size"}, "entropy_at_298_K_and_1_bar_J_per_mol_K": 231, "zero_point_change_kJ_per_mol": -3.0}], "vapour_pressure_over_the_crystal": {"°C": [25, 75, 125, 175], "log10_Pa": {"r²SCAN-D4": [2.6, 4.2], "r²SCAN+rVV10": [-4.3, -1.3, 1.0, 2.8], "PBE0-D4": [-1.2, 1.4, 3.4, 4.9]}, "K_at_which_it_is_133_Pa_(1_Torr)": {"rev-vdW-DF2": 387, "r²SCAN-D4": 386, "r²SCAN+rVV10": 428, "PBE0-D4": 364, "range": "64 K, 16% of their mean size"}, "share_of_the_molecules_there": {"Ga2(C7H17N2O)2(Me)4": {"rev-vdW-DF2": 0.0009, "r²SCAN-D4": 0.017, "r²SCAN+rVV10": 0.0025, "PBE0-D4": 0.073}, "GaC9H23N2O (the monomer)": {"rev-vdW-DF2": 1.0, "r²SCAN-D4": 0.98, "r²SCAN+rVV10": 1.0, "PBE0-D4": 0.93}}}, "parts_of_the_first_static_energy_kJ_per_mol": {"parting_the_rigid_molecules_in_rev-vdW-DF2": 149.7, "their_relaxing_in_the_gas_in_rev-vdW-DF2": -10.8, "the_D4_term_of_r²SCAN-D4": 91.8, "the_D4_term_of_PBE0-D4": 140.6}, "in_rev-vdW-DF2": {"mean_bonds_Å": {"relaxed_crystal": {"Ga–O": 2.021, "Ga–C": 1.976}, "gas": {"Ga–O": 2.02, "Ga–C": 1.973}}, "crystal": {"density_g_per_cm3": 1.349, "short_contacts_between_molecules_Å": {"C···H": 2.73, "H···H": 2.22, "N···H": 2.79, "Ga···C": 4.03}, "lowest_optical_modes_at_Γ_cm-1": "35 38 51 56 57 71 76 87 89 94 96 106", "space_group": "P-1", "hall_symbol": "-P 1", "cell_Å_and_degrees": [8.121, 8.259, 9.847, 66.556, 87.094, 84.642], "fractional_sites": "Ga 0.5663 0.5901 0.3346; O 0.6026 0.3707 0.5177; N 0.8220 0.3895 0.2754; N 0.6671 0.0518 0.8056; C 0.9838 0.4421 0.2932; C 0.8160 0.3782 0.1314; C 0.8171 0.0654 0.8746; C 0.5963 0.8858 0.8965; C 0.7847 0.2222 0.3953; C 0.6990 0.0610 0.6554; C 0.7387 0.2430 0.5407; C 0.4317 0.5265 0.2047; C 0.7285 0.7622 0.3175; H 0.0072 0.5676 0.2005; H 0.9881 0.4622 0.3967; H 0.0852 0.3412 0.2940; H 0.6949 0.3389 0.1167; H 0.9136 0.2806 0.1191; H 0.8341 0.5086 0.0425; H 0.9104 0.9515 0.8896; H 0.7863 0.0673 0.9842; H 0.8753 0.1874 0.8068; H 0.5746 0.8761 0.0105; H 0.6791 0.7683 0.9008; H 0.4772 0.8793 0.8508; H 0.6771 0.1745 0.3621; H 0.8899 0.1192 0.4131; H 0.5872 0.0241 0.6185; H 0.8024 0.9618 0.6546; H 0.8473 0.2860 0.5784; H 0.3076 0.5956 0.1927; H 0.4184 0.3828 0.2563; H 0.4867 0.5587 0.0936; H 0.8098 0.7075 0.4144; H 0.6640 0.8857 0.3169; H 0.8062 0.7945 0.2167"}, "gas": {"Ga2(C7H17N2O)2(Me)4": {"search": "The learned potential OrbMol-v2 relaxed 40 shaken starts, with any groups turned, and no other isomer tried. DFT relaxed the shape that it has in the crystal's start, and the potential's lowest. The second ended lower, by 1.7 kJ/mol.", "ligand_atoms_at_bonding_distance": "Ga has 2 C and 2 O (×2)", "dipole_D": 0.53, "symmetry_within_0.3_Å": {"symmetry_number": 2}, "lowest_modes_cm-1": "10 42 47 51 63 67 74 81 87 91 91 99", "structure_Å": "Ga 0.585 0.055 -1.451; Ga -0.487 -0.048 1.487; O 0.185 1.270 0.112; O 0.379 -1.228 0.096; N 0.575 2.860 -2.339; N -1.129 2.697 2.331; N 1.008 -2.706 -2.376; N -0.696 -2.869 2.295; C -0.647 3.290 -3.010; C 1.736 3.256 -3.129; C -2.505 3.113 2.083; C -0.757 3.018 3.705; C -0.134 -3.311 -3.053; C 2.215 -2.908 -3.169; C -1.992 -3.489 2.040; C -0.278 -3.147 3.665; C 0.655 3.375 -0.973; C -0.200 3.293 1.371; C 1.167 -3.220 -1.016; C 0.312 -3.302 1.328; C -0.248 2.613 0.001; C 0.158 -2.619 -0.034; C 2.531 0.208 -1.731; C -1.082 -0.068 -2.503; C -2.437 -0.197 1.210; C 0.819 0.044 2.961; H -0.714 2.813 -3.999; H -1.533 2.996 -2.433; H -0.672 4.396 -3.148; H 2.658 2.912 -2.642; H 1.796 4.361 -3.262; H 1.678 2.796 -4.127; H -2.638 4.208 2.241; H -3.182 2.577 2.765; H -2.806 2.875 1.055; H -1.433 2.498 4.400; H -0.821 4.111 3.913; H 0.269 2.684 3.906; H -0.275 -2.837 -4.036; H -1.055 -3.165 -2.474; H 0.012 -4.406 -3.206; H 3.073 -2.432 -2.677; H 2.445 -3.989 -3.316; H 2.085 -2.449 -4.161; H -2.743 -3.073 2.728; H -2.327 -3.287 1.015; H -1.954 -4.594 2.183; H -1.026 -2.747 4.366; H -0.173 -4.239 3.858; H 0.684 -2.660 3.871; H 1.694 3.256 -0.621; H 0.411 4.464 -0.941; H 0.824 3.172 1.764; H -0.391 4.387 1.257; H 2.176 -2.947 -0.662; H 1.095 -4.334 -0.998; H 1.306 -3.030 1.723; H 0.293 -4.411 1.199; H -1.293 2.647 -0.379; H -0.869 -2.809 -0.415; H 3.036 -0.645 -1.254; H 2.899 1.122 -1.243; H 2.814 0.237 -2.793; H -1.752 0.768 -2.254; H -1.615 -1.000 -2.266; H -0.892 -0.046 -3.587; H -2.808 0.667 0.640; H -2.671 -1.101 0.629; H -2.989 -0.246 2.161; H 1.531 -0.789 2.871; H 1.394 0.978 2.882; H 0.351 0.001 3.957"}, "GaC9H23N2O (the monomer)": {"search": "The learned potential OrbMol-v2 relaxed 56 shaken starts, with its groups turned and its ligands swung about the metal. DFT relaxed the shape that it has in the crystal's start, and the potential's lowest. The second ended lower, by 11.5 kJ/mol. The potential then pulled loose donor atoms onto the metal, and searched again if that helped. DFT relaxed the result, which gained under 0.3 kJ/mol, if anything.", "net_unpaired_electrons": 0, "ligand_atoms_at_bonding_distance": "Ga has 2 C and 1 N and 1 O", "dipole_D": 4.21, "symmetry_within_0.3_Å": {"symmetry_number": 1, "is_chiral": true}, "lowest_modes_cm-1": "19 66 71 83 100 121 131 139 145 164 179 192", "structure_Å": "Ga -1.176 0.529 0.629; O 0.678 0.519 0.962; N -0.592 0.865 -1.425; N 2.123 -2.008 0.081; C -0.363 2.304 -1.655; C -1.539 0.330 -2.417; C 1.712 -2.358 1.439; C 3.094 -2.968 -0.421; C -1.969 -1.285 0.636; C -2.077 2.162 1.279; C 0.682 0.107 -1.432; C 2.614 -0.633 -0.010; C 1.506 0.424 -0.168; H -1.321 2.840 -1.607; H 0.300 2.700 -0.875; H 0.099 2.470 -2.646; H -2.493 0.873 -2.344; H -1.718 -0.734 -2.213; H -1.144 0.442 -3.444; H 2.584 -2.396 2.135; H 1.231 -3.348 1.435; H 1.005 -1.608 1.812; H 2.665 -3.981 -0.379; H 4.040 -2.976 0.172; H 3.346 -2.743 -1.468; H -2.069 -1.637 1.675; H -1.329 -2.004 0.103; H -2.974 -1.300 0.186; H -2.973 2.393 0.681; H -1.403 3.030 1.255; H -2.408 2.018 2.319; H 0.436 -0.967 -1.417; H 1.254 0.329 -2.355; H 3.272 -0.559 -0.895; H 3.230 -0.359 0.876; H 2.044 1.391 -0.324"}}}, "run_times": ["r²SCAN single point on a molecule, to choose its spin, in VASP (72 atoms): 55 s on 32 vCPUs (Intel Xeon).", "rev-vdW-DF2 relaxation of a crystal and its cell in VASP (72 atoms): 614 s on 16 vCPUs (AMD EPYC).", "rev-vdW-DF2 force constants of a crystal by finite differences in VASP, 4 runs (216 atoms): 2,478 to 3,534 s each on 32 vCPUs (AMD EPYC, Intel Xeon).", "phonons and free energies from the force constants, in Phonopy (72 atoms): 4 s on 4 vCPUs (AMD EPYC).", "single points on a crystal, up to r²SCAN+rVV10, in VASP (72 atoms): 324 s on 16 vCPUs (AMD EPYC).", "single points on a crystal, up to PBE0, in VASP (72 atoms): 1,118 s on 16 vCPUs (Intel Xeon).", "rev-vdW-DF2 single point on a molecule in its crystal's shape, in VASP (72 atoms): 165 s on 32 vCPUs (AMD EPYC).", "a search of a molecule's shapes, with the learned potential OrbMol-v2, 4 runs (36 to 72 atoms): 60 to 301 s each on 8 vCPUs (AMD EPYC, Intel Xeon).", "rev-vdW-DF2 relaxation of a molecule in VASP, 2 runs (72 atoms): 600 to 699 s each on 32 vCPUs (AMD EPYC, Intel Xeon).", "rev-vdW-DF2 force constants of a molecule by finite differences in VASP, 6 runs (72 atoms): 982 to 2,379 s each on 32 vCPUs (AMD EPYC, Intel Xeon).", "single points on a molecule, up to r²SCAN+rVV10, in VASP (72 atoms): 676 s on 32 vCPUs (AMD EPYC).", "single points on a molecule, up to PBE0, in VASP (72 atoms): 1,112 s on 32 vCPUs (AMD EPYC).", "r²SCAN single point on a molecule, to choose its spin, in VASP (36 atoms): 53 s on 16 vCPUs (Intel Xeon).", "rev-vdW-DF2 relaxation of a molecule in VASP, 3 runs (36 atoms): 359 to 1,012 s each on 16 vCPUs (AMD EPYC, Intel Xeon).", "rev-vdW-DF2 force constants of a molecule by finite differences in VASP, 5 runs (36 atoms): 1,766 to 2,554 s each on 16 vCPUs (Intel Xeon).", "single points on a molecule, up to r²SCAN+rVV10, in VASP (36 atoms): 319 s on 16 vCPUs (AMD EPYC).", "single points on a molecule, up to PBE0, in VASP (36 atoms): 255 s on 16 vCPUs (AMD EPYC)."]}